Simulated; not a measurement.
{"formula": "CsMnTiOF5", "space_group": "Imma", "property": "effective masses", "method": {"name": "r²SCAN+U without spin–orbit coupling or phonons, as the bare bands' conductivity masses, averaged over each edge's carriers at 300 K", "program": "The DFT code and BoltzTraP2 26.3.1"}, "notes": ["A carrier's mass is the harmonic mean over directions.", "The distance to the next band is the least at one k-point, among the states within 0.1 eV of the edge.", "The moments are held in their order, which a real crystal may have lost at 300 K. Another order, even of nearly the same energy, can halve or double a heavy mass.", "Values are capped at 50 mₑ. A heavier mass is only rough, and the interpolation's noise can make it far too light.", "These masses can depend strongly on the U, and with the same U two codes differed by a quarter in one of our tests. Real carriers in such a crystal may hop as small polarons, which are left out.", "The remaining notes are on the crystal's structure and ground state.", "In our tests on five chlorides and bromides, the gap in r²SCAN with a U was up to 1.5 eV too narrow. We have tested no fluoride, whose gap may be several eV too narrow.", "r²SCAN+U can choose the wrong magnetic order, or give one to a crystal that really has none."], "caution": "Some of these results are doubtful; see the notes after them.", "values": {"electron_mass_mₑ": 1.9, "electron_masses_by_direction_mₑ": {"along a": 0.65, "along c": "over 50", "along b": "over 50"}, "electron_density_of_states_mass_mₑ": 10, "effective_density_of_conduction_states_at_300_K_per_cm3": 8.4e+20, "distance_to_the_next_conduction_band_of_its_spin_eV": 0.0, "hole_mass_mₑ": 15, "hole_masses_by_direction_mₑ": {"along b": 7.3, "along a": 20, "along c": "over 50"}, "hole_density_of_states_mass_mₑ": 10, "effective_density_of_valence_states_at_300_K_per_cm3": 8.2e+20, "distance_to_the_next_valence_band_of_its_spin_eV": 0.0}, "structure": {"cell": {"a": 7.331, "b": 7.54, "c": 10.536}, "sites": [["Cs", "4e", 0, 0.25, 0.61], ["Mn", "4a", 0, 0, 0], ["Ti", "4c", 0.25, 0.25, 0.25], ["O", "4e", 0, 0.25, 0.2762], ["F", "4e", 0, 0.25, 0.9185], ["F", "16j", 0.2235, 0.0681, 0.1213]], "relaxed_in": "r²SCAN+U (U = 1.7 eV on Mn and 1.4 eV on Ti)", "starting_structure": "a calculated one from the Materials Project"}, "ground_state": {"method": "r²SCAN+U", "program": "dft", "energy_above_hull_meV_per_atom": 22, "magnetic_order": "antiferromagnetic"}, "notes_on_the_results": {"notes": ["Electrons: 0.65 mₑ along a, 160 along c and 380 along b, with a harmonic mean of 1.93. Their density-of-states mass, with all bands and valleys, is 10.4 mₑ. Two bands of one spin meet at the edge, to within 5 meV.", "Holes: 7.26 mₑ along b, 20.1 along a and 150 along c, with a harmonic mean of 15.4. Their density-of-states mass, with all bands and valleys, is 10.2 mₑ. At the edge's own wavevector, the next band of its spin lies 0.03 eV lower. Among the states within 0.1 eV of the edge, that vertical distance falls to zero.", "The magnetic cell is twice as large as the crystal's primitive cell. That folds the bands, so the next band can be the same one, brought from another wavevector."], "on_the_method": {"known_error": "We have no test on magnets or on bands as narrow as its holes', whose masses depend strongly on the functional and the U, and whose real carriers often hop as small polarons."}}, "run_times": {"this_property": ["r²SCAN+U single point with band energies, 5 runs (36 atoms, 64 k-points, spin-polarised): from 1.7 min (bands at 320 k-points) to 3.5 min (bands at 152 k-points) on 16 vCPUs, summing to 15 min.", "BoltzTraP2, band interpolation and Boltzmann transport (36 atoms, 24 bands, 389 irreducible k-points): 8 s on 4 vCPUs (Intel Xeon).", "Together these used 3.9 vCPU-hours."]}}